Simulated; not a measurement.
{"formula": "CaMg4Pd2", "space_group": "P4_2/mnm", "property": "orbital make-up of the electronic states", "method": {"name": "r²SCAN, with Löwdin's projections of the states", "program": "our DFT code", "known_error": "In our tests on 61 crystals, our DFT code and VASP agreed within 0.05 eV on a centre and 1 point on a share nine times in ten, but another choice of orbitals often changes a share by 10 to 60% of itself, and typically moves a centre by 0.1 eV, or by 0.3 for an early metal's d and 0.7 for a metal's p."}, "notes": ["Our DFT code projects the states on free atoms' orbitals, made orthogonal by Löwdin's method, and our own script averages over energy, so counts and shares are approximate.", "A shell's centre is the mean energy of the middle 80% of its filled states, over all its element's atoms, and its marks are the means around their 10% and 90% points. Its count includes its share of the bonds, so a formally empty shell has one too.", "Energies are from the Fermi level, and states are counted down to −12 eV. A shell may have gaps between its marks, so its centre is a mean and needn't be a level. Weight in a distant band can pull a mark far out, and the centre too.", "Densities of states are of both spins, and are converged to about 5%, except beside narrow peaks and in dips. Those at the Fermi level are averaged over about 0.1 eV, so beside a steep edge they take in its tail.", "The empty d shell of Ca is projected on for the shares, and not for the counts.", "The d shell of Ca is wide enough to take in part of the neighbours' states, so its weight at the Fermi level can be too high."], "caution": "Some of these results are doubtful; see the notes after them.", "structure": {"cell": {"a": 8.166, "c": 4.414}, "sites": [["Ca", "2a", 0, 0, 0], ["Mg", "8i", 0.1659, 0.5854, 0], ["Pd", "4f", 0.2674, 0.2674, 0]], "relaxed_in": "r²SCAN", "starting_structure": "a calculated one from the Alexandria database"}, "values": {"filled_shells": {"Pd 4d": {"electrons_per_atom": 9.7, "centre_eV": -3.1, "lower_mark_eV": -3.7, "upper_mark_eV": -2.5}}, "states_at_the_fermi_level_per_eV_per_atom": 0.43, "mean_states_per_eV_per_atom_in_ranges_from_the_fermi_level": {"−1.5 to 0 eV": 0.35, "−0.3 to 0 eV": 0.39, "0 to 0.3 eV": 0.42, "0 to 1.5 eV": 0.44}, "shares_at_the_fermi_level_percent": {"Ca 3d": 16, "Pd 4d": 7, "the rest": 77}, "states_at_the_fermi_level_per_eV_per_atom_of_its_element": {"Ca 3d": 0.47, "Pd 4d": 0.11}}, "ground_state": {"method": "r²SCAN", "program": "our DFT code", "energy_above_hull_meV_per_atom": 29, "magnetic_order": "none"}, "notes_on_the_results": {"notes": ["Within 1.5 eV of the Fermi level the density of states, per eV and atom and averaged over about 0.1 eV, is highest (0.59) at +1.25 eV. Within 1.5 eV of the Fermi level it is lowest (0.30) at −1.30 eV.", "The rest of the states lies in shells that aren't named, such as most elements' outer s, or in no orbital, as between the atoms. At the Fermi level it is so large that the named shells are a poor description. Most metals' empty p shells aren't projected on, so their neighbours' counts and shares take in part of that weight."]}, "run_times": {"this_property": ["Our DFT code, r²SCAN single point with density of states, 2 runs (14 atoms, 200 k-points, 960-point k-mesh for the density of states): 25 to 26 s each on 16 vCPUs (AMD EPYC).", "Of these, the runs added for the analysis of the shells (methods run: r²SCAN) used 6.9 vCPU-minutes.", "Of these, the runs added for the analysis of the Fermi level (methods run: r²SCAN) used 6.7 vCPU-minutes.", "A calculation may also rest on runs that weren't added for it."]}}